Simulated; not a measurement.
{"material": "amorphous Hf₅₄Al₄₆ oxynitride with 50% N", "nominal_atomic_percent": {"Al": 19.04, "Hf": 22.35, "N": 29.3, "O": 29.3}, "how_its_cells_were_made": "The learned potential PET-MAD-S 1.6 cooled 6 melts of about 99 atoms (starting temperature 4300 to 4400 K) at 94 to 97 K/ps, with its pressure corrected to DFT's, to 45% of their starting temperature, and then to 300 K in a few ps. VASP, in r²SCAN+rVV10 without spin, then relaxed each glass's atoms and volume at 0 K. Springs kept the hot anions from pairing. So fast a quench leaves more disorder than a real glass has, and the composition may really crystallise or unmix.", "cells": 6, "density": {"method": "The volume that VASP's r²SCAN+rVV10 gave after the learned potential's quench.", "known_error": "It was 4% from the measured density (root mean square) in 45 oxide glasses and dense films.", "g_per_cm3": 7.34}, "thermal_conductivity": {"method": "Calculated by the harmonic theory of Allen and Feldman, in r²SCAN+rVV10 without spin, by our plane-wave PAW DFT code. That relaxed each cell's atoms again at its volume, to 0.003 eV/Å, and found its force constants by perturbation theory, at 500 eV and Γ. They were interpolated to 4×4×4 wavevectors, with the long-ranged forces of the Born charges. A mode's diffusivity sums its couplings to the others by the heat flux, and we gave that sum's delta function a Gaussian's standard deviation of 1.3 to 1.4 meV, which is four spacings of the lower half of the modes. The modes have Bose–Einstein statistics, and the structure is frozen at every temperature. Anharmonicity, the long free paths of sound waves, any electrons' heat and a film's interfaces are left out.", "known_error": "It usually reads low, and it failed its check on films. For about 55 bulk oxide glasses at room temperature, it gave a median 0.8 of the measured value, and 0.65 to 1.1 for eight in ten. About a quarter of those were measured as diffusivities, which we multiplied by our own heat capacities. For 19 oxide and nitride films the median was 0.8 too, but that range was 0.5 to 1.6, and it predicted the changes between one laboratory's films no better than assuming none. In–Zn and In–Ga–Zn oxides read 0.45 to 0.75, and no oxide of Hf or Zr could be checked. Other temperatures are nearly unchecked, and the cold values can be much lower still, as Si₃N₄'s was at 100 K.", "numerical_tests": "In tests on three to fourteen oxide cells each, other k-points, a higher cutoff or HSE06 moved the value at 300 K by under 2%. Twice the atoms moved Al₂O₃'s by 2%, and SiO₂'s by −1 ± 8%. VASP's force constants, with our own sum, agreed within 3% in two cells.", "at_300_k_w_per_m_k": 0.791, "its_standard_error_over_the_cells": 0.007, "by_cell_at_300_k_w_per_m_k": {"1": 0.779, "2": 0.77, "3": 0.787, "4": 0.801, "5": 0.819, "6": 0.792}, "thermal_diffusivity_at_300_k_mm2_per_s": 0.33, "by_temperature_w_per_m_k": {"100 K": 0.348, "150 K": 0.5, "200 K": 0.624, "250 K": 0.72, "300 K": 0.791, "400 K": 0.885, "500 K": 0.939, "600 K": 0.972}}, "minimum_thermal_conductivity": {"method": "Cahill and Pohl's formula, for comparison, with the speeds of sound from Voigt's averages of VASP's r²SCAN+rVV10 elastic constants. For those a learned potential proposed how the ions follow a strain.", "known_error": "For about 75 oxides and nitrides, the value at 300 K was a median 1.0 times the measured one, and 0.7 to 1.6 for eight in ten. Such cells' Young's moduli average about a fifth under the measured ones, so the speeds are probably a tenth low.", "longitudinal_and_transverse_speeds_km_per_s": [5.67, 2.98], "at_300_k_w_per_m_k": 1.1, "at_high_temperature_w_per_m_k": 1.2}, "thermodynamics": {"method": "Our harmonic sums over the same r²SCAN+rVV10 modes of our DFT code, at constant volume.", "known_error": "They weren't checked against measurements. They leave out anharmonicity, expansion, the glass transition and the configurational entropy.", "heat_capacity_j_per_g_k": {"100 K": 0.124, "150 K": 0.19, "200 K": 0.247, "250 K": 0.292, "300 K": 0.327, "400 K": 0.373, "500 K": 0.401, "600 K": 0.418}, "vibrational_entropy_at_300_k_j_per_k_and_mole_of_atoms": 17.5, "zero_point_energy_mev_per_atom": 78.1}, "vibrations": {"method": "Our sums over the same harmonic r²SCAN+rVV10 modes and Allen–Feldman diffusivities of our DFT code, with the cells pooled. A participation ratio is 1 where all atoms share a mode's energy equally.", "known_error": "They weren't checked against measurements. In four cells of various glasses, VASP's wavenumbers agreed within about 5 cm⁻¹ (root mean square). So small a cell describes the lowest band poorly, and overstates a localised mode's participation ratio.", "columns": ["per cent of the modes", "their mean diffusivity in mm²/s", "per cent of the conductivity at 300 K", "their mean participation ratio at Γ", "per cent of the infrared intensity at Γ, by the Born charges of every cell"], "by_wavenumber_per_cm": {"0 to 100": [8.1, 0.532, 18.3, 0.18, 0.9], "100 to 200": [16.0, 0.331, 21.8, 0.24, 3.7], "200 to 300": [12.7, 0.302, 14.6, 0.35, 8.2], "300 to 400": [12.7, 0.326, 14.2, 0.36, 14.0], "400 to 500": [12.9, 0.316, 12.0, 0.35, 18.6], "500 to 600": [11.9, 0.287, 8.5, 0.31, 21.8], "600 to 700": [10.2, 0.268, 5.6, 0.28, 16.6], "700 to 800": [8.3, 0.257, 3.5, 0.23, 9.0], "800 to 900": [5.7, 0.187, 1.4, 0.13, 5.0], "900 to 1000": [1.3, 0.093, 0.1, 0.05, 1.8], "1000 to 1100": [0.2, 0.026, 0.0, 0.02, 0.4], "1100 to 1200": [0.1, 0.003, 0.0, 0.02, 0.1]}}, "dielectric_response": {"method": "Perturbation theory in r²SCAN+rVV10 by our DFT code, on a shifted 2×2×2 mesh, with the ions' part from the harmonic modes at Γ. One soft mode can dominate that part in a cell, so these are medians over every cell.", "known_error": "These weren't themselves checked against measurements. In 356 oxide cells both constants were a median 2% above those of a method in VASP, whose static constant erred by about 25% against measured oxides. That one was 1.6 to 1.8 times too high for five of nine films with much La or Zr, and only 0.4 to 0.6 of the four highest measured constants, those of Nb₂O₅, SrTa₂O₆, LaLuO₃ and a bismuth borate.", "electronic_dielectric_constant": 4.97, "static_dielectric_constant": 18.8, "mean_born_charges_e": {"Al": 2.82, "Hf": 4.63, "N": -2.95, "O": -2.44}}, "run_times": ["r²SCAN+rVV10 relaxation, perturbation theory with a field and Allen–Feldman sums in our DFT code, 6 runs (97 to 99 atoms): 596 to 690 s each on 16 vCPUs (AMD EPYC)."]}